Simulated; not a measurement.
{"formula": "UO2", "space_group": "Fm-3m", "property": "relaxed structure and ground state", "method": {"name": "LDA", "program": "dft", "in_general": "The crystal is relaxed with density functional theory in a plane-wave PAW code, using LDA, the local density approximation, with spin. DFT starts from a learned potential's guess (PET-MAD or PET-OMat) where that lies near the starting structure, and from the starting structure too where the guess goes far. A few collinear magnetic orders are tried wherever a moment survives, and the relaxation keeps the starting symmetry unless such an order lowers it. All this is at 0 K, for perfectly ordered crystals, without zero-point energy, spin–orbit coupling, a Hubbard U or long-range dispersion forces.", "caveats": ["The moments on uranium are the spins alone, without the orbital moment, which opposes the spin and is usually as large or larger. The real moments on uranium, and their order, may be quite different, or they may vanish.", "The ground state's runs didn't search the filling of the open d or f shell, so a state of lower energy, perhaps with a gap, may have been missed.", "Its PAW files were made for PBE, and in tests two programs' LDA formation energies typically differed by 0.01 eV per atom, and by 0.02 in oxides."]}, "notes": ["The moments on uranium are the spins alone, without the orbital moment, which opposes the spin and is usually as large or larger. The real moments on uranium, and their order, may be quite different, or they may vanish.", "Uranium has no stable isotope, so this crystal is radioactive."], "caution": "Some of these results are doubtful; see the notes after them.", "structure": {"cell": {"a": 5.318}, "sites": [["U", "4a", 0, 0, 0], ["O", "8c", 0.25, 0.25, 0.25]], "relaxed_in": "LDA", "starting_structure": "a measured one from the Crystallography Open Database", "before_relaxation": {"space_group": "Fm-3m", "cell": {"a": 5.468}, "sites": [["U", "4a", 0, 0, 0], ["O", "8c", 0.25, 0.25, 0.25]]}}, "values": {"volume_Å3_per_atom": 12.53, "density_g_per_cm3": 11.93, "formation_energy_eV_per_atom": -3.525, "band_gap_eV": 0.0, "magnetic_order": "ferromagnetic", "net_spin_moment_μB_per_formula_unit": 2.0, "largest_atomic_spin_moment_μB": 1.6}, "measured": ["Measured at an unlisted temperature: a = 5.468 Å (Wyckoff, Crystal Structures, volume 1, 1963; COD 9009049). The relaxed volume is 8.0% smaller."], "notes_on_the_results": {"notes": ["Relaxed UO₂: space group Fm-3m, 3 atoms in the primitive cell, 12.53 Å³ per atom, 11.93 g/cm³", "Neighbours: U has 8 O at 2.30 Å [UO₈ cube]. O has 4 U at 2.30 Å. The shortest U–U distance is 3.76 Å.", "Formation energy: −3.525 eV per atom, from α-U (space group Cmcm) and O₂ molecules.", "Magnetism: ferromagnetic, with a net moment of 2.00 μB per formula unit (μ₀M = 0.620 T). The moments within atomic spheres, whose radii are about 0.4 of each atom's shortest bond and so grow with it, are U 1.60 μB.", "This is the lowest state found from 15 collinear starts. On the structure relaxed from parallel spins, rougher runs with fewer k-points give the states these energies in meV per U, by the share of U–U pairs that are opposed: parallel, 0; 1/4 at 3.76 Å, +29; 1/3 at 3.76 Å (1.2 μB on U), +42; half at 3.76 Å (1.1 μB on U), +57. With each relaxed and with the full k-points, the best other state of short period lies 47 meV per U higher. An order that turns over less often, as with two layers up and two down, or unevenly, as with one spin in four, lies closer to parallel spins, at +26 meV per U with the full k-points, but isn't counted as the best other state. At least one more order whose period is longer than the shortest in its direction lies closer too, and isn't counted either. The list leaves out further states, from +87 up.", "The fillings of the 5f orbitals in these states weren't compared, so some of the difference between them may not be a coupling of the spins. A test from parallel spins can end in the filling that they have here, and so can't rule that out.", "Band gap (LDA): none, so it is a metal. The density of states at the Fermi level, averaged over about 0.1 eV, is 1.59 per eV per atom. Its spin polarisation is 98%, in favour of the majority spin. It is a half-metal: the minority spin has a gap of 3.86 eV, with the Fermi level 3.76 eV above the gap's lower edge. But LDA puts the filled 5f levels of uranium too high and the empty ones too low, which can close a gap, and makes what is said of the two spins unreliable. Such salts are usually insulators, so the real crystal may well have a gap."], "on_the_method": {"caveats": ["Band gap (LDA): none, so it is a metal. The density of states at the Fermi level, averaged over about 0.1 eV, is 1.59 per eV per atom. Its spin polarisation is 98%, in favour of the majority spin. It is a half-metal: the minority spin has a gap of 3.86 eV, with the Fermi level 3.76 eV above the gap's lower edge. But LDA puts the filled 5f levels of uranium too high and the empty ones too low, which can close a gap, and makes what is said of the two spins unreliable. Such salts are usually insulators, so the real crystal may well have a gap."]}}, "run_times": {"this_calculation": ["LDA single point, 19 runs: from 1 s (3 atoms, 6×6×6 k-mesh, spin-polarised) to 18 s (6 atoms, 256 k-points, spin-polarised, light settings) on 4 vCPUs (AMD EPYC), summing to 90 s.", "LDA single point (12 atoms, 2,000 k-points, spin-polarised): 18 s on 16 vCPUs (AMD EPYC).", "LDA relaxation, 4 runs (spin-polarised): from 5 s (3 atoms, 1,024 k-points, 5 steps) to 23 s (3 atoms, 20×20×20 k-mesh, 4 steps) on 4 vCPUs (AMD EPYC), summing to 50 s.", "LDA relaxation (12 atoms, 256 k-points, spin-polarised, 6 steps): 10 s on 16 vCPUs (AMD EPYC).", "LDA single point with band energies, 3 runs (3 atoms, 20×20×20 k-mesh, spin-polarised): from 7 s (bands at 12 k-points) to 8 s (bands at 25 k-points) on 4 vCPUs (AMD EPYC), summing to 23 s.", "Together these used 18 vCPU-minutes."]}}